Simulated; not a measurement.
{"formula": "Y2C3", "space_group": "I-43d", "property": "vacancy", "of": {"defect": "Y vacancy", "charge": 0}, "method": {"name": "r²SCAN supercell, relaxed in a fixed cell", "program": "dft", "known_error": "In 25 pure metals the vacancy's energy was 0.3 eV from the measured one on average and up to 1.1 eV off; no alloy or metallic compound was checked, and of magnetic compounds only two oxides, whose O vacancies were 0.3 and 0.9 eV too high."}, "notes": ["It is in a supercell of 80 atoms that repeats every 11.7 Å.", "Its cell was run without spin, so no moment was looked for.", "In the compound the chemical potential of Y is at most its element's, and wherever it is lower, the vacancy costs less by as much."], "structure": {"cell": {"a": 8.243}, "sites": [["Y", "16c", 0.0501, 0.0501, 0.0501], ["C", "24d", 0.2944, 0, 0.25]], "relaxed_in": "r²SCAN", "starting_structure": "a calculated one from the Materials Project"}, "values": {"formation_energy_with_its_atom_put_in_its_element_eV": 2.93, "the_same_with_no_atom_moved_eV": 4.27, "element_as": "hcp Y (space group P6_3/mmc, ferromagnetic in r²SCAN, unlike the real metal; the moments lower it by about 40 meV per atom)", "change_of_net_moment_muB": null}, "ground_state": {"method": "r²SCAN", "program": "dft", "energy_above_hull_meV_per_atom": 70, "magnetic_order": "none"}, "notes_on_the_results": {"notes": ["Relaxing moves the nearest atoms: 9 C by 0.08 to 0.20 Å outwards.", "The vacancy is set against the supercell relaxed without it, which lies 0.07 eV under the undistorted crystal. A learned potential (PET-OMat) finds the crystal itself ready to distort, as DFT does, so DFT started from the undistorted crystal. Other minima weren't looked for, and one may be lower."]}, "run_times": {"this_property": ["The learned potential PET-OMat, relaxations of a supercell with a vacancy (79 atoms, 1 defect position): 3.7 min on 16 vCPUs (AMD EPYC).", "r²SCAN relaxation in a fixed cell, 2 runs (16 k-points): 34 s (80 atoms, 6 steps) and 52 s (79 atoms, 10 steps) on 16 vCPUs (AMD EPYC).", "r²SCAN single point, 2 runs (20 atoms): 10 s (4×4×4 k-mesh) and 27 s (500 k-points) on 4 vCPUs (AMD EPYC).", "r²SCAN single point, 3 runs: from 16 s (79 atoms, 16 k-points) to 88 s (80 atoms, 5×5×5 k-mesh) on 16 vCPUs (AMD EPYC), summing to 3.2 min.", "Together these used 2.3 vCPU-hours.", "Its runs, timed or not, include those on the perfect crystal, but not any shared ones behind its element's energy."]}}